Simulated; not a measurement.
{"formula": "Mo2Ni3Pt3", "space_group": "Immm", "property": "orbital make-up of the electronic states", "method": {"name": "r²SCAN, with Löwdin's projections of the states", "program": "our DFT code", "known_error": "In our tests on 61 crystals, our DFT code and VASP agreed within 0.05 eV on a centre and 1 point on a share nine times in ten, but another choice of orbitals often changes a share by 10 to 60% of itself, and typically moves a centre by 0.1 eV, or by 0.3 for an early metal's d and 0.7 for a metal's p."}, "notes": ["Our DFT code projects the states on free atoms' orbitals, made orthogonal by Löwdin's method, and our own script averages over energy, so counts and shares are approximate.", "A shell's centre is the mean energy of the middle 80% of its filled states, over all its element's atoms, and its marks are the means around their 10% and 90% points. Its count includes its share of the bonds, so a formally empty shell has one too.", "Energies are from the Fermi level, and states are counted down to −12 eV, or −17 for Mo 4d. A shell may have gaps between its marks, so its centre is a mean and needn't be a level. Weight in a distant band can pull a mark far out, and the centre too.", "Densities of states are of both spins, and are converged to about 5%, except beside narrow peaks and in dips. Those at the Fermi level are averaged over about 0.1 eV, so beside a steep edge they take in its tail.", "The rest of the states lies in shells that aren't named, such as most elements' outer s, or in no orbital, as between the atoms. Most metals' empty p shells aren't projected on, so their neighbours' counts and shares take in part of that weight.", "These states are calculated without spin–orbit coupling, which would split Pt 5d.", "The remaining notes are on the crystal's structure and ground state.", "r²SCAN can give a metal moments that are too large, or that the real one lacks, and can choose the wrong order."], "caution": "The crystal's structure or ground state is in some doubt; see the notes after the results.", "values": {"filled_shells": {"Mo 4d": {"electrons_per_atom": 5.2, "centre_eV": -3.12, "lower_mark_eV": -5.8, "upper_mark_eV": -0.6}, "Ni 3d": {"electrons_per_atom": 8.8, "centre_eV": -1.87, "lower_mark_eV": -4.1, "upper_mark_eV": -0.6}, "Pt 5d": {"electrons_per_atom": 8.9, "centre_eV": -3.88, "lower_mark_eV": -5.9, "upper_mark_eV": -1.1}}, "states_at_the_fermi_level_per_eV_per_atom": 0.8, "mean_states_per_eV_per_atom_in_ranges_from_the_fermi_level": {"−1.5 to 0 eV": 1.43, "−0.3 to 0 eV": 0.9, "0 to 0.3 eV": 0.79, "0 to 1.5 eV": 0.68}, "shares_at_the_fermi_level_percent": {"Ni 3d": 43, "Pt 5d": 25, "Mo 4d": 24, "the rest": 8}, "states_at_the_fermi_level_per_eV_per_atom_of_its_element": {"Mo 4d": 0.76, "Ni 3d": 0.92, "Pt 5d": 0.53}}, "structure": {"cell": {"a": 3.665, "b": 3.788, "c": 15.659}, "sites": [["Mo", "4i", 0, 0, 0.2493], ["Ni", "2a", 0, 0, 0], ["Ni", "4j", 0.5, 0, 0.3747], ["Pt", "2c", 0.5, 0.5, 0], ["Pt", "4j", 0.5, 0, 0.1238]], "relaxed_in": "r²SCAN", "starting_structure": "a calculated one from the Alexandria database"}, "ground_state": {"method": "r²SCAN", "program": "our DFT code", "energy_above_hull_meV_per_atom": 86, "magnetic_order": "ferrimagnetic", "kind_of_order_is_decided_in_this_method": false}, "notes_on_the_results": {"notes": ["Within 1.5 eV of the Fermi level the density of states, per eV and atom and averaged over about 0.1 eV, is highest (1.96) at the lower end of that range. Within 1.5 eV of the Fermi level it is lowest (0.45) at +1.40 eV.", "The remaining notes are on the crystal's structure and ground state.", "The magnetic order is undecided, since the lowest states are too close to rank with confidence."]}, "run_times": {"this_property": ["Our DFT code, r²SCAN single point with density of states (16 atoms, 500 k-points, 2,916-point k-mesh for the density of states, spin-polarised): 7.0 min on 16 vCPUs (AMD EPYC)."]}}